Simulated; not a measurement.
{"formula": "TiNb2Zn6", "space_group": "P6/mmm", "property": "electric field gradients and quadrupole couplings", "method": {"name": "r²SCAN", "program": "dft", "known_error": "In our tests on 74 crystals, none a known magnet or with a U, 83 quadrupole couplings lay typically 10% from the measured ones, but small ones can be far off, and in four salts with nearly degenerate d orbitals Fe's Mössbauer splittings were mostly 1.6 to 3 times too large."}, "notes": ["The gradients are for atoms at rest. Vzz is the tensor's principal value of largest size. A coupling is the size of eQVzz/h, for the isotope's tabulated quadrupole moment Q (Stone, IAEA, INDC(NDS)-0833, 2021).", "The gradients are those of the magnetic state, whose order, uneven filling of the orbitals or slight distortion can give a site a gradient or an asymmetry that the structure's symmetry forbids. Where it makes a site's atoms differ, the largest is given. An NQR line leaves out the hyperfine field of that order, which would split it."], "caution": "Some of these results are doubtful; see the notes after them.", "structure": {"cell": {"a": 7.299, "c": 2.951}, "sites": [["Ti", "1a", 0, 0, 0], ["Nb", "2c", "1/3", "2/3", 0], ["Zn", "6k", 0.3322, 0, 0.5]], "relaxed_in": "r²SCAN", "starting_structure": "a calculated one from the Alexandria database"}, "values": {"sites": {"Ti": {"Vzz_1e21_V_per_m2": -8.71, "asymmetry": 0.0, "isotope": "49Ti", "quadrupole_coupling_size_MHz": 52.0, "highest_NQR_line_MHz": 11.1}, "Nb": {"Vzz_1e21_V_per_m2": -19.9, "asymmetry": 0.0, "Vzz_axis": "along c (towards a neighbouring Nb)", "isotope": "93Nb", "quadrupole_coupling_size_MHz": 154, "highest_NQR_line_MHz": 25.7}, "Zn": {"Vzz_1e21_V_per_m2": 3.92, "asymmetry": 0.41, "isotope": "67Zn", "quadrupole_coupling_size_MHz": 11.6, "highest_NQR_line_MHz": 3.37}}}, "ground_state": {"method": "r²SCAN", "program": "dft", "energy_above_hull_meV_per_atom": 115, "magnetic_order": "ferromagnetic", "kind_of_order_is_decided_in_this_method": false}, "notes_on_the_results": {"notes": ["By Löwdin's projections, Nb's d orbitals hold 4.92 electrons, and dxy + dx²−y² − (dxz + dyz)/2 − dz² is −0.26, with z along the axis of Vzz. These counts move charge from anions to cations, so they compare only between sites with like neighbours, and to about 0.03 electron. A positive imbalance makes Vzz more positive, but uneven p orbitals, which aren't counted, often outweigh it.", "At Ti and Zn, a coarser mesh of k-points may change the gradient by up to a quarter, or by 0.04 × 10²¹ V/m² where it is small.", "The remaining notes are on the crystal's structure and ground state.", "The magnetic order is undecided, since the lowest states are too close to rank with confidence. DFT often gives a metal weak moments that the real one lacks, so this one's may not be real."]}, "run_times": {"this_property": ["r²SCAN single point with electric field gradients, 2 runs (9 atoms, spin-polarised): 62 s (1,782 k-points) and 2.2 min (3,388 k-points) on 16 vCPUs (Intel Xeon).", "r²SCAN single point (9 atoms, 833 k-points, spin-polarised): 1.8 min on 4 vCPUs (Intel Xeon).", "Together these used 59 vCPU-minutes."]}}